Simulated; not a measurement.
{"formula": "Lu3B5O12", "space_group": "Pmna", "property": "point defect", "of": {"defect": "O vacancy", "site": ["O", "4h", 0, 0.242, 0.0697]}, "method": {"name": "DD-RSH-CAM supercell at one k-point, with the atoms held where r²SCAN left them after a search in PBEsol, and corrected for its size", "program": "VASP 6.6.1, with our DFT code for the band gap and the permittivities, and pydefect 0.10.1 for the correction", "known_error": "Seven anion vacancies' levels were 0.2 eV from measured ones on average."}, "notes": ["Charges from +2 to 0 were calculated, in a supercell of 160 atoms whose images lie 9.1 Å apart. There, at one mean-value k-point, away from Γ, VASP relaxed seven defect structures with PBEsol, and then, with r²SCAN, the best at each charge that the defect held. A relaxation stops, often at its first step in the second functional, once it is predicted to gain under 4 meV more in the first or 8 meV in the second, and that gain is counted. One that runs out of steps may have up to 50 meV left. The size correction (after Kumagai and Oba) uses a static permittivity of 9.6 to 10.1 by axis. Of three sites it is on the one that is lowest at a charge of +2, by 0.18 and 0.94 eV in PBEsol. Its other charges were started only there, and on another site its levels may differ. Of the eight sites that O has, only three were calculated.", "In our tests on nine oxides of Zn, Cd or main-group metals, DD-RSH-CAM's gap was always wider than the measured one, by 0.7 eV on average. So this gap may be too wide, and levels may lie nearer one edge or both than is given.", "The remaining notes are on the crystal's structure and ground state.", "The measured crystal that matches it was made under high pressure, and may be only metastable at normal pressure.", "The gap in r²SCAN is typically 20 to 30% too narrow, by our tests."], "caution": "Some of these results are doubtful; see the notes after them.", "structure": {"cell": {"a": 12.728, "b": 4.573, "c": 12.424}, "sites": [["Lu", "4e", 0.1322, 0, 0], ["Lu", "8i", 0.1354, 0.0028, 0.3064], ["B", "4f", 0.3384, 0.5, 0], ["B", "4h", 0, 0.4575, 0.3736], ["B", "4h", 0, 0.4628, 0.1492], ["B", "8i", 0.2019, 0.4677, 0.8491], ["O", "4g", 0.25, 0.66, 0.25], ["O", "4h", 0, 0.2394, 0.6398], ["O", "4h", 0, 0.242, 0.0697], ["O", "4h", 0, 0.3043, 0.2613], ["O", "8i", 0.0949, 0.3396, 0.855], ["O", "8i", 0.0959, 0.335, 0.4257], ["O", "8i", 0.2041, 0.2215, 0.1517], ["O", "8i", 0.2331, 0.3087, 0.5644]], "relaxed_in": "r²SCAN", "starting_structure": "a measured one from the Crystallography Open Database"}, "values": {"host_band_gap_eV": 8.99, "stable_charges": [2, 0], "further_charges_may_be_stable": true, "transition_levels": [{"charges": "+2/0", "above_valence_band_eV": 5.53, "below_conduction_band_eV": 3.46}]}, "ground_state": {"method": "r²SCAN", "program": "our DFT code", "energy_above_hull_meV_per_atom": 0, "magnetic_order": "none"}, "notes_on_the_results": {"notes": ["VASP then ran DD-RSH-CAM on three of the defect's structures and on the perfect cell, with the atoms held. Those are the states that were stable in r²SCAN or might become so, and the hybrid hasn't tested any other charge. The valence-band top is the perfect cell's highest level, moved by r²SCAN's step from its k-point to the true top, and the gap of 9.0 eV is DD-RSH-CAM's by our DFT code. DD-RSH-CAM's share of exact exchange falls from 100% at short range to 29% at long range, which is the inverse of the crystal's electronic permittivity, and is half way between at 0.3 Å.", "As the Fermi level rises through the gap, the defect's charge goes from +2 to 0. (+2/0) lies 5.53 eV above the valence-band top and 3.46 eV below the conduction-band bottom. It takes more than one electron at once, but there the charge +1 lies 0.02 eV higher, so near that a negative U isn't shown. No negative state was found to be stable in the gap.", "Counting from the valence-band top, the study from r²SCAN's energies, in HSE06's gap of 7.2 eV, has (+2/0) at 4.21 eV. That puts (+2/0) 2.96 eV below HSE06's conduction-band bottom.", "At a charge of +2, its nearest B (at first 1.41 Å away) moves about 0.4 Å outwards. At a charge of 0, its nearest B (at first 1.41 Å away) moves about 0.15 Å inwards.", "No run was made at a negative charge, since the search stops where PBEsol shows no level of the defect's own for more electrons, so such a state isn't ruled out."]}, "run_times": {"this_property": ["Our DFT code, r²SCAN DFPT permittivity and Born charges with their ground state (80 atoms, 12 k-points, further k-points of its own for the field's response): 1.7 min on 16 vCPUs (Intel Xeon).", "Our DFT code, RPA@r²SCAN dielectric matrix at one q-point with its ground state (80 atoms, 2 k-points, 3,016 empty bands, 100 eV screening cutoff): 13 min on 16 vCPUs (Intel Xeon).", "Our DFT code, DD-RSH-CAM single point (80 atoms, 8 k-points): 4.2 min on 32 vCPUs (Intel Xeon).", "Our DFT code, DD-RSH-CAM's screened stand-in single point with band energies (80 atoms, 8 k-points, bands at 2 k-points): 6.7 min on 32 vCPUs (Intel Xeon).", "Our DFT code, r²SCAN single point (80 atoms, 12 k-points): 9 s on 16 vCPUs (AMD EPYC).", "Our DFT code, HSE06 single point with band energies (80 atoms, 8 k-points, bands at 2 k-points): 5.3 min on 32 vCPUs (Intel Xeon).", "Our DFT code, r²SCAN single point with band energies (80 atoms, 32 k-points, bands at 4 k-points): 22 s on 16 vCPUs (AMD EPYC).", "Our DFT code, r²SCAN DFPT Γ-point phonons, permittivity and Born charges with their ground state (80 atoms, 12 k-points, further k-points of its own for the field's response): 4.2 min on 16 vCPUs (AMD EPYC).", "pydefect, finite-size charge corrections, 10 runs: 2 to 5 s each on 4 vCPUs, summing to 34 s.", "Its runs, timed or not, include those on the perfect crystal, and the semilocal search for the defect's structures."]}}